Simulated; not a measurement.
{"series": "Au adatoms on Ru(0001), with a pseudomorphic cap beneath them", "what_changes": "the cap", "about": "These values are gathered from the members' own records, and the series may have further members that aren't given here. A pair of members is compared in the methods that have both. The methods disagree on it if two put it in opposite orders, each by more than any stated margin, and it's otherwise too close to tell if one is within that margin. Signs are counted likewise. A percentage is null where the mean size is within the margin. Agreement between methods doesn't show that they're right.", "quantities": [{"quantity": "barrier for hopping, in the easiest direction, in eV", "methods_and_checks": [{"for": ["none"], "about": "Plane-wave PAW in the DFT code. Sites and paths were searched on a learned potential that was corrected to each member's first method, and were converged in every semilocal one, while any hybrid's values are single points. A barrier for hopping is the highest saddle on the lowest route that was found from the adatom's lowest site to a copy of it, less that site's energy. On flat faces, mostly of metals, r²SCAN+rVV10's barriers have a median error of 26% against 87 measurements, which misses our mark of 20%."}, {"for": ["1 Au layer", "2 Au layers"], "about": "Plane-wave PAW in the DFT code. Sites and paths were searched on a learned potential that was corrected to each member's first method, and were converged in every semilocal one, while any hybrid's values are single points. A barrier for hopping is the highest saddle on the lowest route that was found from the adatom's lowest site to a copy of it, less that site's energy. On flat faces, mostly of metals, r²SCAN+rVV10's barriers have a median error of 26% against 87 measurements, which misses our mark of 20%. No strained, capped, alloyed or partly covered metal was among them."}], "members": [{"member": "none", "note": "Its own record lists a doubt.", "r²SCAN+rVV10": 0.111, "PBEsol": 0.116, "RPBE": 0.089}, {"member": "1 Au layer", "r²SCAN+rVV10": 0.086, "PBEsol": 0.095, "RPBE": 0.068}, {"member": "2 Au layers", "note": "Its own record lists a doubt, and the adatom is only metastable on the surface.", "r²SCAN+rVV10": 0.086, "PBEsol": 0.057, "RPBE": 0.144}], "agreement": {"margin": 0.02, "all methods": {"on_each_member's_sign": {"agree": 3, "disagree": 0}, "on_each_pair's_order": {"agree": 1, "disagree": 2}}, "PBEsol against r²SCAN+rVV10": {"on_each_member's_sign": {"agree": 3, "disagree": 0}, "on_each_pair's_order": {"agree": 2, "disagree": 0, "too_close_to_tell": 1}, "mean_difference": -0.005, "mean_absolute_difference_as_percent_of_the_mean_size": 15.2, "mean_absolute_difference_in_changes_between_members_as_percent_of_their_mean_size": null}, "RPBE against r²SCAN+rVV10": {"on_each_member's_sign": {"agree": 3, "disagree": 0}, "on_each_pair's_order": {"agree": 1, "disagree": 1, "too_close_to_tell": 1}, "mean_difference": 0.006, "mean_absolute_difference_as_percent_of_the_mean_size": 34.6, "mean_absolute_difference_in_changes_between_members_as_percent_of_their_mean_size": null}}}, {"quantity": "adsorption energy, in eV", "methods_and_checks": ["Plane-wave PAW in the DFT code. Sites and paths were searched on a learned potential that was corrected to each member's first method, and were converged in every semilocal one, while any hybrid's values are single points. An adsorption energy is from the clean slab and the free atom, and is negative where the atom binds. Against 26 measured adsorption energies of metal atoms, nearly all on metals, r²SCAN+rVV10's median error is 26% (0.53 eV; always guessing the measured median gives 15%), and it binds too strongly in 21. That misses our mark of 10%."], "members": [{"member": "none", "note": "Its own record lists a doubt.", "r²SCAN+rVV10": -3.76, "PBEsol": -3.68, "RPBE": -2.755}, {"member": "1 Au layer", "r²SCAN+rVV10": -2.735, "PBEsol": -2.618, "RPBE": -1.754}, {"member": "2 Au layers", "note": "Its own record lists a doubt, and the adatom is only metastable on the surface.", "r²SCAN+rVV10": -2.634, "PBEsol": -2.498, "RPBE": -1.911}], "agreement": {"margin": 0.02, "all methods": {"on_each_member's_sign": {"agree": 3, "disagree": 0}, "on_each_pair's_order": {"agree": 2, "disagree": 1}}, "PBEsol against r²SCAN+rVV10": {"on_each_member's_sign": {"agree": 3, "disagree": 0}, "on_each_pair's_order": {"agree": 3, "disagree": 0}, "mean_difference": 0.111, "mean_absolute_difference_as_percent_of_the_mean_size": 3.6, "mean_absolute_difference_in_changes_between_members_as_percent_of_their_mean_size": 5.0}, "RPBE against r²SCAN+rVV10": {"on_each_member's_sign": {"agree": 3, "disagree": 0}, "on_each_pair's_order": {"agree": 2, "disagree": 1}, "mean_difference": 0.903, "mean_absolute_difference_as_percent_of_the_mean_size": 29.7, "mean_absolute_difference_in_changes_between_members_as_percent_of_their_mean_size": 25.0}}}]}